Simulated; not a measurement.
{"formula": "La4IrAsS2", "space_group": "P2/m", "property": "orbital make-up of the electronic states", "method": {"name": "r²SCAN+rVV10, with Löwdin's projections of the states", "program": "our DFT code", "known_error": "In our tests on 61 crystals, our DFT code and VASP agreed within 0.05 eV on a centre and 1 point on a share nine times in ten, but another choice of orbitals often changes a share by 10 to 60% of itself, and typically moves a centre by 0.1 eV, or by 0.3 for an early metal's d and 0.7 for a metal's p."}, "notes": ["Our DFT code projects the states on free atoms' orbitals, made orthogonal by Löwdin's method, and our own script averages over energy, so counts and shares are approximate.", "A shell's centre is the mean energy of the middle 80% of its filled states, over all its element's atoms, and its marks are the means around their 10% and 90% points. Its count includes its share of the bonds, so a formally empty shell has one too.", "Energies are from the Fermi level, and states are counted down to −12 eV, or −17 for La 5d, As 4s, As 4p and S 3p. A shell may have gaps between its marks, so its centre is a mean and needn't be a level. Weight in a distant band can pull a mark far out, and the centre too.", "Densities of states are of both spins, and are converged to about 5%, except beside narrow peaks and in dips. Those at the Fermi level are averaged over about 0.1 eV, so beside a steep edge they take in its tail.", "The rest of the states lies in shells that aren't named, such as most elements' outer s, or in no orbital, as between the atoms. Most metals' empty p shells aren't projected on, so their neighbours' counts and shares take in part of that weight.", "The d shell of La is wide enough to take in part of the neighbours' states, so its weight in the filled states and at the Fermi level can be too high.", "The f shell of La is empty in the free atom, so its count is mixed in from other states, and its weight in the filled states and at the Fermi level depends much on the projection.", "These states are calculated without spin–orbit coupling, which would split Ir 5d."], "values": {"filled_shells": {"La 5d": {"electrons_per_atom": 2.0, "centre_eV": -3.04, "lower_mark_eV": null, "upper_mark_eV": -0.2}, "La 4f": {"electrons_per_atom": 0.2, "centre_eV": -2.46, "lower_mark_eV": -4.2, "upper_mark_eV": -0.7}, "Ir 5d": {"electrons_per_atom": 8.0, "centre_eV": -2.67, "lower_mark_eV": -3.3, "upper_mark_eV": -2.1}, "As 4s": {"electrons_per_atom": 1.4, "centre_eV": -10.41, "lower_mark_eV": -10.5, "upper_mark_eV": -10.3}, "As 4p": {"electrons_per_atom": 3.7, "centre_eV": -2.4, "lower_mark_eV": -3.4, "upper_mark_eV": -1.9}, "S 3p": {"electrons_per_atom": 4.6, "centre_eV": -4.24, "lower_mark_eV": -4.8, "upper_mark_eV": -2.9}}, "states_at_the_fermi_level_per_eV_per_atom": 0.73, "mean_states_per_eV_per_atom_in_ranges_from_the_fermi_level": {"−1.5 to 0 eV": 0.17, "−0.3 to 0 eV": 0.58, "0 to 0.3 eV": 0.72, "0 to 1.5 eV": 0.71}, "shares_at_the_fermi_level_percent": {"La 5d": 74, "La 4f": 6, "Ir 5d": 5, "S 3p": 2, "As 4p": 2, "the rest": 11}, "states_at_the_fermi_level_per_eV_per_atom_of_its_element": {"La 5d": 1.07, "La 4f": 0.094, "Ir 5d": 0.28, "As 4s": 0.001, "As 4p": 0.11, "S 3p": 0.06}}, "structure": {"cell": {"a": 7.329, "b": 4.205, "c": 7.368, "beta": 108.13}, "sites": [["La", "2m", 0.2385, 0, 0.7644], ["La", "2n", 0.2463, 0.5, 0.2442], ["Ir", "1a", 0, 0, 0], ["As", "1f", 0, 0.5, 0.5], ["S", "1e", 0.5, 0.5, 0], ["S", "1g", 0.5, 0, 0.5]], "relaxed_in": "r²SCAN+rVV10", "starting_structure": "a calculated one from the Alexandria database"}, "ground_state": {"method": "r²SCAN+rVV10", "program": "our DFT code", "energy_above_hull_meV_per_atom": 64, "magnetic_order": "none"}, "notes_on_the_results": {"notes": ["Part of La 5d lies far down, among the s bands, which pull its lower mark down to −7.4 eV, so that isn't given as a value.", "Within 1.5 eV of the Fermi level the density of states, per eV and atom and averaged over about 0.1 eV, is highest (1.06) at the upper end of that range. Unaveraged, it is under 0.002, as in a gap or a very light band, from about −1.62 to −0.72 eV."]}, "run_times": {"this_property": ["Our DFT code, r²SCAN+rVV10 single point with density of states (8 atoms, 225 k-points, 1,600-point k-mesh for the density of states): 38 s on 16 vCPUs (AMD EPYC)."]}}